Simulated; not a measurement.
{"formula": "HfTiRu", "space_group": "Amm2", "property": "plasma frequency and Fermi velocity", "method": {"name": "r²SCAN", "program": "The DFT code and BoltzTraP2 26.3.1", "known_error": "In our tests on 28 metals, its plasma frequencies missed the measured ones by 13% in the median and were mostly too high, most of all in the magnets Fe and FeSn, at 1.7 and 2.6 times the measured."}, "notes": ["BoltzTraP2 interpolated the bands from 352 irreducible k-points. The sums over the Fermi surface are at 300 K, without spin–orbit coupling. The plasma frequency is Drude's, unscreened. All electrons are taken to have one mean free path λ, which isn't calculated. Correlations that make electrons heavier are left out."], "values": {"plasma_frequency_eV": 3.67, "rms_fermi_velocity_1e5_m_per_s": 3.52, "resistivity_times_mean_free_path_1e-16_ohm_m2": 14.0, "lowest_plasma_frequency_eV": 3.24, "highest_plasma_frequency_eV": 4.12, "resistivity_times_mean_free_path_along_best_axis_1e-16_ohm_m2": 10.7, "resistivity_times_mean_free_path_along_worst_axis_1e-16_ohm_m2": 19.3}, "structure": {"cell": {"a": 4.597, "b": 3.194, "c": 13.773}, "sites": [["Hf", "2a", 0, 0, 0], ["Hf", "2b", 0.5, 0, 0.1607], ["Ti", "2a", 0, 0, 0.3184], ["Ti", "2b", 0.5, 0, 0.4673], ["Ru", "2a", 0, 0, 0.6632], ["Ru", "2b", 0.5, 0, 0.8221]], "relaxed_in": "r²SCAN", "starting_structure": "a calculated one from the Alexandria database"}, "ground_state": {"method": "r²SCAN", "program": "dft", "energy_above_hull_meV_per_atom": 48, "magnetic_order": "none"}, "notes_on_the_results": {"notes": ["The plasma frequency is 4.12 eV along b, 3.60 along a and 3.24 along c, with a root mean square of 3.67. On their own k-mesh, these sums have 0.70 states per eV and atom at the Fermi level.", "The resistivity times λ is 10.7 × 10⁻¹⁶ Ω m² along b, 14.4 along a and 19.3 along c, with a harmonic mean of 14.0."]}, "run_times": {"this_property": ["r²SCAN single point with band energies (6 atoms, 450 k-points, bands at 144 k-points): 35 s on 4 vCPUs (Intel Xeon).", "r²SCAN single point with band energies, 2 runs (6 atoms, 450 k-points): 14 s (bands at 320 k-points) and 23 s (bands at 352 k-points) on 16 vCPUs (AMD EPYC).", "BoltzTraP2, band interpolation and Boltzmann transport, 2 runs (6 atoms, 5 bands): 3 s (144 irreducible k-points) and 4 s (352 irreducible k-points) on 4 vCPUs (Intel Xeon).", "Together these used 13 vCPU-minutes."]}}